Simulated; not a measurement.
{"formula": "CrMnZn2", "space_group": "Pm", "property": "orbital make-up of the electronic states", "method": {"name": "r²SCAN, with Löwdin's projections of the states", "program": "our DFT code", "known_error": "In our tests on 61 crystals, our DFT code and VASP agreed within 0.05 eV on a centre and 1 point on a share nine times in ten, but another choice of orbitals often changes a share by 10 to 60% of itself, and typically moves a centre by 0.1 eV, or by 0.3 for an early metal's d and 0.7 for a metal's p."}, "notes": ["Our DFT code projects the states on free atoms' orbitals, made orthogonal by Löwdin's method, and our own script averages over energy, so counts and shares are approximate.", "A shell's centre is the mean energy of the middle 80% of its filled states, over all its element's atoms, and its marks are the means around their 10% and 90% points. Its count includes its share of the bonds, so a formally empty shell has one too.", "In our tests against measurement (in arXiv:1505.05245 and arXiv:2007.11150), r²SCAN put the d states of Zn and Cd 1.6 to 3.2 eV too high.", "Energies are from the Fermi level, and states are counted down to −12 eV, or −17 for Cr 3d and Zn 3d. A shell may have gaps between its marks, so its centre is a mean and needn't be a level. Weight in a distant band can pull a mark far out, and the centre too.", "Densities of states are of both spins, and are converged to about 5%, except beside narrow peaks and in dips. Those at the Fermi level are averaged over about 0.1 eV, so beside a steep edge they take in its tail.", "The rest of the states lies in shells that aren't named, such as most elements' outer s, or in no orbital, as between the atoms. Most metals' empty p shells aren't projected on, so their neighbours' counts and shares take in part of that weight.", "The remaining notes are on the crystal's structure and ground state.", "r²SCAN puts the magnetic metals Cr, Fe and Co too low in energy beside many of their compounds, so one that has been made can seem unstable, most of all where that element is among its competing phases.", "r²SCAN can give a metal moments that are too large, or that the real one lacks, and can choose the wrong order."], "structure": {"cell": {"a": 2.665, "b": 4.261, "c": 5.013, "beta": 97.61}, "sites": [["Cr", "1a", 0, 0, 0], ["Mn", "1b", 0.1802, 0.5, 0.736], ["Zn", "1a", 0.558, 0, 0.5019], ["Zn", "1b", 0.6066, 0.5, 0.2333]], "relaxed_in": "r²SCAN", "starting_structure": "a calculated one from the Alexandria database"}, "values": {"filled_shells": {"Cr 3d": {"electrons_per_atom": 5.2, "centre_eV": -2.26, "lower_mark_eV": -4.2, "upper_mark_eV": -0.9}, "Mn 3d": {"electrons_per_atom": 5.7, "centre_eV": -3.17, "lower_mark_eV": -4.4, "upper_mark_eV": -1.2}, "Zn 3d": {"electrons_per_atom": 10.0, "centre_eV": -7.64, "lower_mark_eV": -8.1, "upper_mark_eV": -7.1}}, "states_at_the_fermi_level_per_eV_per_atom": 0.4, "mean_states_per_eV_per_atom_in_ranges_from_the_fermi_level": {"−1.5 to 0 eV": 0.49, "−0.3 to 0 eV": 0.42, "0 to 0.3 eV": 0.41, "0 to 1.5 eV": 0.57}, "shares_at_the_fermi_level_percent": {"Mn 3d": 33, "Cr 3d": 29, "Zn 3d": 1, "the rest": 37}, "states_at_the_fermi_level_per_eV_per_atom_of_its_element": {"Cr 3d": 0.45, "Mn 3d": 0.52, "Zn 3d": 0.009}}, "ground_state": {"method": "r²SCAN", "program": "our DFT code", "energy_above_hull_meV_per_atom": 69, "magnetic_order": "antiferromagnetic"}, "notes_on_the_results": {"notes": ["Within 1.5 eV of the Fermi level the density of states, per eV and atom and averaged over about 0.1 eV, is highest (0.88) at the upper end of that range. Within 1.5 eV of the Fermi level it is lowest (0.38) at +0.10 eV.", "The remaining notes are on the crystal's structure and ground state.", "The crystal's relaxation began in space group P4mm with 4 atoms in the primitive cell, and didn't keep that symmetry."]}, "run_times": {"this_property": ["Our DFT code, r²SCAN single point with density of states (8 atoms, 392 k-points, 2,704-point k-mesh for the density of states, spin-polarised): 85 s on 16 vCPUs (Intel Xeon)."]}}